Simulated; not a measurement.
{"formula": "Ba2TeS", "space_group": "R3m", "property": "refractive index and optical absorption", "method": {"name": "r²SCAN+rVV10 by independent particles, moved to HSE06's gap, without excitons, local fields, phonons or spin–orbit coupling", "program": "dft", "known_error": "In our tests on 54 crystals with direct gaps over 1.2 eV, it missed the refractive index measured below the gap by 3% on average, while Abbe numbers were about a quarter too high, and absorption near the edge was often only half the measured."}, "notes": ["If p, d or f levels of Te form a band edge, spin–orbit coupling mixes them, which can brighten a weak or forbidden transition, though not one that parity forbids, and can shrink the spread between polarisations.", "The onsets share the error of HSE06's gap. In our tests on 150 semiconductors to which it gave 1 to 4 eV, HSE06 missed the measured gap by 0.3 eV on average, and was up to about 1 eV too narrow in ionic ones.", "Coordinates of k are in the reciprocal axes of the conventional cell.", "The remaining notes are on the crystal's structure and ground state.", "The gap in r²SCAN+rVV10 is typically 20 to 30% too narrow, by our tests.", "With spin–orbit coupling a gap in r²SCAN+rVV10 is usually too narrow, so it needn't be nearer the real one than the gap without."], "caution": "Some of these results are doubtful; see the notes after them.", "structure": {"cell": {"a": 4.629, "c": 24.288}, "sites": [["Ba", "3a", 0, 0, 0], ["Ba", "3a", 0, 0, 0.1828], ["Te", "3a", 0, 0, 0.4241], ["S", "3a", 0, 0, 0.5926]], "relaxed_in": "r²SCAN+rVV10", "starting_structure": "a calculated one from the Alexandria database"}, "values": {"refractive_index_at_long_wavelengths": 2.25, "electronic_permittivity": 5.08, "refractive_index_at_589_nm": 2.42, "refractive_index_at_589_nm_by_polarisation": {"across c": 2.38, "along c": 2.48}, "birefringence_at_long_wavelengths": 0.079, "birefringence_at_589_nm": 0.098, "abbe_number": null, "onset_of_direct_absorption_at_1_per_μm_eV": 2.72, "onset_above_band_gap_eV": 0.3, "onset_of_direct_absorption_at_10_per_μm_eV": 3.14, "direct_absorption_at_589_nm_per_μm": 0, "efficiency_of_an_ideal_solar_cell_0.5_μm_thick_by_direct_absorption_percent": 7.2}, "ground_state": {"method": "r²SCAN+rVV10", "program": "dft", "energy_above_hull_meV_per_atom": 93, "magnetic_order": "none"}, "notes_on_the_results": {"notes": ["Every transition is moved up by 0.51 eV, which makes the least direct gap 2.71 eV, as in HSE06. The band gap in HSE06 is 2.42 eV, and without phonons nothing is absorbed between the two.", "The transition across r²SCAN+rVV10's least direct gap, at the zone-boundary point k = (0, 0.5, 1), is weak: its Kane energy 2|p|²/m is 0.86 eV, as a mean over polarisations (1.3 across c and 0.00 along c). The first transition at that point whose mean Kane energy is 1 eV or more lies 2.92 eV higher.", "Some polarisation reaches 1 per μm at 2.71 eV, and at 3.01 eV all of them do, a spread of 0.29 eV. By axis, it is first reached at 2.71 eV across c and 3.01 eV along c.", "Up to 10 eV, the mean ε₂, smoothed by 0.1 eV, has a peak of 7.6 at 6.7 eV.", "The mean index rises by 0.1762 from 656 to 486 nm, for an Abbe number of 8.1, which doesn't count, since the crystal absorbs at or near those wavelengths.", "Sunlight (AM1.5G) offers 7.3 mA/cm² above the band gap of 2.42 eV, of which a film 500 nm thick on a mirror, with no reflection at its front, absorbs 3.7 by direct transitions. With only the radiative loss of a perfect absorber with that gap, a film's efficiency would be 7.2%.", "Spin–orbit coupling, which is left out, narrows the least direct gap by 0.11 eV, and may move the onsets by as much.", "The remaining notes are on the crystal's structure and ground state.", "Another structure of this formula, one from Alexandria in space group R-3m, lies 62 meV per atom below the crystal."]}, "run_times": {"this_property": ["HSE06 single point with band energies (4 atoms, 64 k-points, bands at 2 k-points): 12 s on 16 vCPUs (Intel Xeon).", "r²SCAN+rVV10 single point with independent-particle optics (4 atoms, 108 k-points, 57 bands, k·p interpolation between the k-points): 35 s on 4 vCPUs (Intel Xeon).", "r²SCAN+rVV10 single point with independent-particle optics (4 atoms, 108 k-points, 1 k-point for the optics, 20 empty bands): 21 s on 4 vCPUs (Intel Xeon).", "Together these used 6.9 vCPU-minutes."]}}